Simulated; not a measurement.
{"formula": "Na8Fe2O7", "space_group": "P2_1/c", "property": "relaxed structure and formation energy", "method": {"name": "r²SCAN+U (U = 2.5 eV on Fe)", "program": "dft", "known_error": "On oxides and halides with a U in our tests, it missed measured formation enthalpies by 0.03 eV per atom and volumes by 1% on average. Its competing phases and elements may have used any of our builds. Put on one zero, their energies agreed within 0.13 meV per atom in nine of ten, but about one magnetic run in fifty ended in another state."}, "notes": ["A learned potential took the relaxation's first steps, and DFT finished it. No distortion of lower symmetry was looked for, except any that an order of spins or orbitals brings, so the crystal may be unstable against one.", "The hull is built from a list of measured and predicted phases of these elements, in the same method. Most of those were relaxed by a learned potential and then loosely by DFT, which in a few left the potential's cell as it was.", "The energies of the metals with a U, and of O₂, F₂ and Cl₂, each have a shift that is fitted to measured formation enthalpies.", "A label such as Na1 counts that element's sites, in the structure's order.", "The formation energy is relative to bcc Na, Fe's fitted energy and O₂'s fitted energy.", "Our list of phases has no other structure of this formula, so none was compared.", "Its gap is called direct or indirect in the zone of the magnetic cell, which is twice as large as the crystal's primitive cell and folds its bands.", "In our tests on oxides, the gap in r²SCAN with a U missed measured ones by 0.5 eV on average, and was about as often too wide as too narrow.", "r²SCAN+U can choose the wrong magnetic order, or give one to a crystal that really has none."], "structure": {"cell": {"a": 8.669, "b": 10.935, "c": 10.035, "beta": 107.72}, "sites": [["Na", "4e", -0.0007, 0.2322, 0.1274], ["Na", "4e", 0.067, 0.0261, 0.644], ["Na", "4e", 0.1608, 0.5045, 0.4847], ["Na", "4e", 0.2131, 0.2496, 0.9295], ["Na", "4e", 0.2426, 0.5521, 0.7905], ["Na", "4e", 0.3824, 0.025, 0.579], ["Na", "4e", 0.3955, 0.7404, 0.468], ["Na", "4e", 0.4126, 0.0367, 0.8563], ["Fe", "4e", 0.1926, 0.7177, 0.1538], ["Fe", "4e", 0.4067, 0.204, 0.2261], ["O", "4e", 0.0413, 0.6502, 0.6063], ["O", "4e", 0.1726, 0.6153, 0.9965], ["O", "4e", 0.1793, 0.619, 0.3028], ["O", "4e", 0.2467, 0.1746, 0.6824], ["O", "4e", 0.3939, 0.1105, 0.0658], ["O", "4e", 0.3973, 0.6985, 0.7173], ["O", "4e", 0.3971, 0.1119, 0.3811]], "relaxed_in": "r²SCAN+U (U = 2.5 eV on Fe)", "before_relaxation": {"source": "a measured one from the Crystallography Open Database", "space_group": "P2_1/c", "cell": {"a": 8.723, "b": 11.019, "c": 10.103, "beta": 107.73}, "sites": [["Na", "4e", 0.0016, 0.2318, 0.1291], ["Na", "4e", 0.0659, 0.029, 0.6452], ["Na", "4e", 0.1602, 0.5048, 0.4831], ["Na", "4e", 0.2136, 0.2496, 0.93], ["Na", "4e", 0.2444, 0.5521, 0.788], ["Na", "4e", 0.3802, 0.0243, 0.5773], ["Na", "4e", 0.394, 0.7409, 0.4668], ["Na", "4e", 0.4144, 0.0381, 0.8564], ["Fe", "4e", 0.1909, 0.7165, 0.1536], ["Fe", "4e", 0.4071, 0.2032, 0.2265], ["O", "4e", 0.043, 0.6515, 0.6084], ["O", "4e", 0.1726, 0.6171, 0.9965], ["O", "4e", 0.1748, 0.6182, 0.2998], ["O", "4e", 0.249, 0.1754, 0.6844], ["O", "4e", 0.3931, 0.1097, 0.0679], ["O", "4e", 0.3955, 0.702, 0.7168], ["O", "4e", 0.3962, 0.1114, 0.3796]]}}, "values": {"formation_energy_eV_per_atom": -1.653, "energy_above_hull_meV_per_atom": 0, "band_gap_eV": 2.52, "gap_is_direct": true, "least_direct_gap_eV": 2.52, "density_g_per_cm3": 2.99, "volume_Å3_per_atom": 13.33, "magnetic_order": "antiferromagnetic", "kind_of_order_is_decided_in_this_method": true, "net_moment_μB_per_formula_unit": 0.0, "dimensions_of_bonding": 3, "is_polar": false, "nearest_neighbours_Å": {"Fe–O": 1.87, "Na–O": 2.2}, "neighbours": {"Na1": "5 O (4 at 2.25 to 2.43 and 1 at 3.08 Å), 4 Na at 2.70 to 3.11 Å and 1 Fe at 2.86 Å", "Na2": "4 O at 2.20 to 2.50 Å [NaO₄, with angles of 80 to 147°]", "Na3 and Na5": "4 O at 2.26 to 2.43 Å [NaO₄, with angles of 79 to 151°]", "Na4 and Na8": "5 O at 2.28 to 2.71 Å", "Na6": "5 O (4 at 2.24 to 2.42 and 1 at 3.01 Å) and 5 Na at 2.72 to 3.02 Å [1 more O at 3.61 Å]", "Na7": "6 O at 2.42 to 2.61 Å [NaO₆ octahedron, angles 74 to 110°]", "Fe1 and Fe2": "4 O at 1.87 to 1.94 Å [FeO₄ tetrahedron, angles 102 to 115°]", "O1": "1 Fe at 1.91 Å and 6 Na (5 at 2.38 to 2.43 and 1 at 3.08 Å)", "O2 and O4": "1 Fe at 1.87 to 1.90 Å and 6 Na at 2.20 to 2.71 Å", "O3, O5 and O7": "1 Fe at 1.88 Å and 5 Na at 2.24 to 2.57 Å", "O6": "2 Fe at 1.93 and 1.94 Å (118° apart) and 5 Na (4 at 2.35 to 2.67 and 1 at 3.01 Å)"}, "shortest_distances_of_other_pairs_Å": {"Na–Fe": 2.84, "Fe–Fe": 3.32}, "lowest_mixture_of_other_formulas": [{"formula": "Na5FeO4", "space_group": "Pbca", "share_of_atoms": 0.588, "formation_energy_eV_per_atom": -1.616, "structure_is_from": "the Materials Project"}, {"formula": "Na3FeO3", "space_group": "P2_1/c", "share_of_atoms": 0.412, "formation_energy_eV_per_atom": -1.695, "structure_is_from": "the Materials Project"}], "energy_above_that_mixture_meV_per_atom": -5}, "measured": ["Measured at an unlisted temperature: a = 8.723 Å, b = 11.019 Å, c = 10.103 Å and β = 107.73° (Brachtel and Hoppe, Zeitschrift für anorganische und allgemeine Chemie 438, 15, 1978; COD 1527180). The relaxed volume is 2.0% smaller. In the measured cell, the relaxed fractional coordinates put every atom within 0.05 Å of its measured place.", "Measured: volume 13.60 Å³/atom (diffraction)."], "notes_on_the_results": {"notes": ["Through its 4 to 6 O, each Na shares edges with 4 to 8 Na and 0 to 4 Fe, and corners with 6 to 12 Na (Na–O–Na 77 to 166°) and 0 to 4 Fe. Through its 4 O, Fe1 shares edges with 6 Na, and corners with 10 Na and 1 Fe (Fe–O–Fe 118°). Through its 4 O, Fe2 shares edges with 6 Na, and corners with 9 Na and 1 Fe (Fe–O–Fe 118°).", "The relaxed crystal is itself among the listed phases, one from the Materials Project, and the Materials Project or the COD lists a sample in its space group.", "Occupations of the d shells' natural orbitals, out of 1 for each spin, with U = 2.5 eV on Fe: Fe1, majority 1.00 × 2, 0.99 × 3 and minority 0.24, 0.23, 0.21, 0.14 × 2; Fe2, majority 1.00 × 2, 0.99 × 3 and minority 0.24, 0.23, 0.21, 0.14, 0.13."]}, "run_times": {"relaxation_and_ground_state": ["The learned potential PET-OMat, first guess at the structure, which DFT may not use (68 atoms): 12 s on 4 vCPUs (AMD EPYC).", "r²SCAN+U single point, 59 runs: from 12 s (68 atoms, 12 k-points, spin-polarised, light settings) to 2.9 min (136 atoms, 24 k-points, spin-polarised) on 16 vCPUs, summing to 39 min.", "r²SCAN+U relaxation, 3 runs (spin-polarised, 5 steps): from 30 s (68 atoms, 12 k-points) to 2.3 min (136 atoms, 9 k-points) on 16 vCPUs, summing to 3.9 min.", "r²SCAN+U single point with band energies, 2 runs (136 atoms, 24 k-points, spin-polarised): 3.5 min (bands at 16 k-points) and 4.0 min (bands at 10 k-points) on 16 vCPUs (Intel Xeon).", "Together these used 13 vCPU-hours."]}}